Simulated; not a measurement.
{"formula": "MnZn", "space_group": "Pm-3m", "property": "relaxed structure and formation energy", "method": {"name": "r²SCAN", "program": "dft", "known_error": "On magnetic metals in our tests, it missed measured formation enthalpies by 0.08 eV per atom and volumes by 2% on average."}, "notes": ["A learned potential took the relaxation's first steps, and DFT finished it. No distortion of lower symmetry was looked for, except any that an order of spins or orbitals brings, so the crystal may be unstable against one.", "The hull is built from a list of measured and predicted phases of these elements, in the same method. Most of those were relaxed by a learned potential and then loosely by DFT, which in a few left the potential's cell as it was.", "In our tests the cohesive energies of 22 transition metals missed by 0.4 eV per atom on average, and a compound carries its elements' errors in proportion.", "The states at the Fermi level are averaged over about 0.1 eV.", "The formation energy is relative to antiferromagnetic δ-Mn (lower in r²SCAN than its usual form) and hcp Zn.", "r²SCAN can give a metal moments that are too large, or that the real one lacks, and can choose the wrong order.", "r²SCAN's large moments on Mn made several metals' volumes over 5% too large in our tests."], "values": {"formation_energy_eV_per_atom": -0.111, "energy_above_hull_meV_per_atom": 0, "cohesive_energy_eV_per_atom": 2.46, "band_gap_eV": 0.0, "states_at_fermi_level_per_eV_per_atom": 0.38, "unenhanced_sommerfeld_coefficient_mJ_per_K2_per_mol_of_atoms": 0.88, "density_g_per_cm3": 7.09, "volume_Å3_per_atom": 14.09, "magnetic_order": "antiferromagnetic", "kind_of_order_is_decided_in_this_method": true, "net_moment_μB_per_formula_unit": 0.0, "dimensions_of_bonding": 3, "is_polar": false, "nearest_neighbours_Å": {"Mn–Zn": 2.64}, "neighbours": {"Mn": "8 Zn at 2.64 Å and 6 Mn at 3.04 Å", "Zn": "8 Mn at 2.64 Å and 6 Zn at 3.04 Å"}, "lowest_mixture_of_other_formulas": [{"formula": "MnZn2", "space_group": "P6_3/mmc", "share_of_atoms": 0.75, "formation_energy_eV_per_atom": -0.105, "structure_is_by_analogy": true}, {"formula": "Mn", "share_of_atoms": 0.25}], "energy_above_that_mixture_meV_per_atom": -33}, "measured": ["Measured at an unlisted temperature: a = 3.070 Å (Nakagawa and Hori, Transactions of the Japan Institute of Metals, 1972; COD 1522571). The relaxed volume is 2.6% smaller.", "Measured: volume 14.47 Å³/atom (diffraction)."], "structure": {"cell": {"a": 3.043}, "sites": [["Mn", "1a", 0, 0, 0], ["Zn", "1b", 0.5, 0.5, 0.5]], "relaxed_in": "r²SCAN", "before_relaxation": {"source": "a measured one from the Crystallography Open Database", "space_group": "Pm-3m", "cell": {"a": 3.07}, "sites": [["Mn", "1a", 0, 0, 0], ["Zn", "1b", 0.5, 0.5, 0.5]]}}, "notes_on_the_results": {"notes": ["Learned potentials relaxed some other structures of this formula and put them higher, and DFT didn't calculate them, so one may still be lower. The nearest are in space groups P4/nmm and P-6m2, and are estimated to lie about 50 and 120 meV per atom higher.", "The relaxed crystal is itself among the listed phases, one from the Materials Project, and the Materials Project or the COD lists a sample in its space group."]}, "run_times": {"relaxation_and_ground_state": ["r²SCAN single point, 6 runs (spin-polarised): from 4 s (2 atoms, 500 k-points) to 20 s (4 atoms, 1,024 k-points, light settings) on 4 vCPUs (Intel Xeon), summing to 64 s.", "r²SCAN relaxation, 3 runs (spin-polarised): from 15 s (4 atoms, 9×9×9 k-mesh, 4 steps) to 81 s (2 atoms, 6,750 k-points, 4 steps) on 4 vCPUs (Intel Xeon), summing to 2.2 min.", "r²SCAN relaxation, 2 runs (spin-polarised): 10 s (4 atoms, 16×16×16 k-mesh, 4 steps) and 71 s (8 atoms, 392 k-points, 5 steps) on 16 vCPUs (Intel Xeon).", "r²SCAN single point with band energies (4 atoms, 16×16×16 k-mesh, bands at 132 k-points, spin-polarised): 21 s on 4 vCPUs (Intel Xeon).", "Together these used 36 vCPU-minutes."]}}